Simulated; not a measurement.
{"formula": "YSbO4", "space_group": "P2_1/c", "property": "phonon spectrum", "method": {"name": "harmonic phonons by finite displacements in r²SCAN", "program": "Our DFT code for the forces and phonopy 4.13 for the interpolation, with our own scripts for the force constants and sums", "known_error": "In our tests of r²SCAN, 11 of 136 crystals with a measured structure had an imaginary mode, and in 7 crystals whose lowest mode was at 20i to 73i cm⁻¹, VASP's lay within 9 cm⁻¹ of it."}, "notes": ["The LO–TO splitting is from Born charges and ε∞ found by perturbation theory in our DFT code with r²SCAN.", "The optical frequencies at Γ are without the shift of the longitudinal modes.", "The zone's boundary is listed only where a wave doubles the cell.", "A negative frequency is an imaginary one.", "Wavevectors q are in the reciprocal axes of the conventional cell.", "The values leave out spin–orbit coupling.", "The remaining notes are on the crystal's structure and ground state.", "The gap in r²SCAN is typically 20 to 30% too narrow, by our tests."], "caution": "Some of these results are doubtful; see the notes after them.", "values": {"has_imaginary_modes": null, "highest_frequency_cm-1": 796, "optical_frequencies_at_gamma_cm-1": [84, 102, 107, 122, 124, 128, 149, 160, 162, 169, 176, 182, 192, 192, 198, 198, 205, 223, 224, 227, 234, 238, 249, 250, 285, 289, 291, 294, 301, 306, 313, 316, 329, 339, 344, 363, 371, 383, 388, 397, 401, 421, 429, 437, 456, 456, 460, 484, 484, 490, 503, 524, 542, 556, 566, 571, 582, 626, 632, 667, 683, 689, 692, 699, 717, 732, 744, 773, 781], "highest_longitudinal_frequency_at_gamma_cm-1": 796, "frequencies_at_zone_boundary_cm-1": {"q = (1/2, 0, 0)": [-7, 65, 75, 90, 106, 116, 130, 133, 136, 146, 150, 163, 165, 169, 174, 185, 186, 204, 205, 210, 225, 229, 233, 236, 242, 246, 262, 285, 290, 293, 293, 300, 308, 310, 315, 320, 355, 358, 359, 366, 371, 379, 400, 403, 433, 441, 448, 454, 456, 481, 488, 499, 507, 513, 526, 529, 566, 572, 593, 597, 603, 653, 677, 685, 688, 702, 706, 728, 733, 768, 774, 779], "q = (1/2, 0, 1/2)": [68, 68, 102, 102, 108, 108, 130, 130, 144, 144, 155, 155, 167, 167, 189, 189, 196, 196, 209, 209, 217, 217, 229, 229, 248, 248, 258, 258, 285, 285, 298, 298, 308, 308, 336, 336, 341, 341, 362, 362, 397, 397, 410, 410, 423, 423, 451, 451, 462, 462, 495, 495, 506, 506, 539, 539, 559, 559, 604, 604, 642, 642, 656, 656, 691, 691, 712, 712, 770, 770, 777, 777], "q = (0, 0, 1/2)": [68, 68, 89, 89, 107, 107, 125, 125, 141, 141, 153, 153, 179, 179, 188, 188, 197, 197, 207, 207, 210, 210, 223, 223, 251, 251, 264, 264, 278, 278, 302, 302, 306, 306, 330, 330, 347, 347, 371, 371, 396, 396, 410, 410, 443, 443, 451, 451, 454, 454, 477, 477, 504, 504, 550, 550, 570, 570, 582, 582, 640, 640, 671, 671, 688, 688, 707, 707, 766, 766, 784, 784], "q = (0, 1/2, 0)": [84, 84, 108, 108, 115, 115, 136, 136, 142, 142, 146, 146, 160, 160, 185, 185, 190, 190, 205, 205, 231, 231, 236, 236, 245, 245, 253, 253, 284, 284, 303, 303, 311, 311, 341, 341, 351, 351, 363, 363, 391, 391, 420, 420, 431, 431, 448, 448, 474, 474, 484, 484, 516, 516, 543, 543, 570, 570, 583, 583, 646, 646, 672, 672, 696, 696, 710, 710, 748, 748, 777, 777], "q = (1/2, 1/2, 0)": [94, 94, 103, 103, 124, 124, 133, 133, 137, 137, 139, 139, 176, 176, 176, 176, 196, 196, 210, 210, 224, 224, 242, 242, 250, 250, 267, 267, 282, 282, 304, 304, 315, 315, 324, 324, 342, 342, 370, 370, 386, 386, 419, 419, 436, 436, 446, 446, 468, 468, 492, 492, 528, 528, 541, 541, 551, 551, 580, 580, 658, 658, 677, 677, 688, 688, 711, 711, 745, 745, 777, 777], "q = (1/2, 1/2, 1/2)": [94, 94, 101, 101, 127, 127, 129, 129, 160, 160, 161, 161, 173, 173, 179, 179, 199, 199, 211, 211, 221, 221, 227, 227, 251, 251, 264, 264, 287, 287, 301, 301, 325, 325, 329, 329, 341, 341, 351, 351, 396, 396, 407, 407, 426, 426, 441, 441, 472, 472, 493, 493, 523, 523, 536, 536, 575, 575, 592, 592, 652, 652, 653, 653, 691, 691, 695, 695, 771, 771, 772, 772], "q = (0, 1/2, 1/2)": [97, 97, 98, 98, 125, 125, 142, 142, 142, 142, 149, 149, 169, 169, 178, 178, 199, 199, 212, 212, 220, 220, 237, 237, 239, 239, 267, 267, 282, 282, 307, 307, 314, 314, 335, 335, 353, 353, 353, 353, 399, 399, 412, 412, 422, 422, 448, 448, 472, 472, 475, 475, 529, 529, 532, 532, 582, 582, 586, 586, 649, 649, 666, 666, 688, 688, 690, 690, 769, 769, 775, 775]}, "dispersion_cm-1": {"(ζ, 0, 0)": {"ζ = 0": [0, 0, 0, 84, 102, 107, 122, 124, 144, 149, 160, 162, 176, 179, 182, 192, 198, 198, 205, 208, 223, 225, 227, 235, 238, 249, 250, 287, 289, 291, 297, 301, 313, 316, 322, 329, 339, 344, 363, 371, 383, 388, 397, 401, 421, 437, 444, 456, 460, 483, 484, 490, 503, 513, 529, 542, 556, 571, 582, 626, 632, 635, 667, 683, 692, 699, 705, 730, 732, 768, 773, 781], "ζ = 1/4*": [-13, 36, 69, 89, 97, 105, 126, 127, 140, 148, 154, 170, 170, 179, 181, 184, 189, 199, 206, 209, 225, 227, 234, 234, 240, 249, 252, 286, 290, 291, 296, 303, 309, 312, 316, 330, 342, 351, 363, 370, 378, 383, 399, 402, 427, 437, 446, 455, 459, 482, 486, 496, 501, 512, 529, 544, 553, 567, 592, 611, 616, 645, 674, 686, 689, 701, 705, 729, 732, 768, 773, 780], "ζ = 1/2": [-7, 65, 75, 90, 106, 116, 130, 133, 136, 146, 150, 163, 165, 169, 174, 185, 186, 204, 205, 210, 225, 229, 233, 236, 242, 246, 262, 285, 290, 293, 293, 300, 308, 310, 315, 320, 355, 358, 359, 366, 371, 379, 400, 403, 433, 441, 448, 454, 456, 481, 488, 499, 507, 513, 526, 529, 566, 572, 593, 597, 603, 653, 677, 685, 688, 702, 706, 728, 733, 768, 774, 779]}, "(0, ζ, 0)": {"ζ = 0": [0, 0, 0, 84, 107, 109, 122, 124, 128, 149, 162, 169, 176, 179, 182, 192, 196, 198, 198, 205, 223, 224, 230, 234, 238, 249, 250, 285, 289, 294, 301, 306, 306, 315, 316, 329, 344, 344, 363, 371, 383, 388, 401, 412, 424, 429, 437, 456, 456, 483, 483, 484, 503, 524, 542, 556, 566, 571, 581, 584, 626, 645, 667, 689, 692, 699, 717, 732, 737, 744, 773, 796], "ζ = 1/12*": [-7, 21, 37, 87, 107, 108, 123, 126, 130, 148, 164, 167, 172, 179, 181, 188, 194, 199, 200, 204, 224, 224, 230, 233, 236, 251, 251, 280, 292, 293, 305, 305, 308, 315, 316, 330, 342, 344, 365, 372, 380, 388, 402, 413, 427, 429, 436, 453, 459, 482, 483, 484, 502, 525, 541, 555, 567, 571, 582, 584, 626, 645, 667, 688, 692, 699, 717, 728, 740, 744, 773, 796], "ζ = 1/4*": [34, 63, 91, 99, 112, 117, 129, 133, 143, 145, 155, 157, 168, 170, 175, 176, 186, 195, 203, 207, 225, 227, 229, 231, 235, 254, 255, 274, 292, 293, 298, 305, 311, 317, 328, 337, 338, 346, 368, 370, 379, 392, 409, 418, 428, 436, 445, 446, 463, 479, 483, 484, 498, 533, 540, 546, 570, 574, 576, 588, 630, 648, 668, 683, 693, 699, 716, 716, 743, 747, 773, 789], "ζ = 1/2": [84, 84, 108, 108, 115, 115, 136, 136, 142, 142, 146, 146, 160, 160, 185, 185, 190, 190, 205, 205, 231, 231, 236, 236, 245, 245, 253, 253, 284, 284, 303, 303, 311, 311, 341, 341, 351, 351, 363, 363, 391, 391, 420, 420, 431, 431, 448, 448, 474, 474, 484, 484, 516, 516, 543, 543, 570, 570, 583, 583, 646, 646, 672, 672, 696, 696, 710, 710, 748, 748, 777, 777]}, "(0, 0, ζ)": {"ζ = 0": [0, 0, 0, 84, 102, 107, 122, 124, 137, 149, 160, 162, 169, 176, 182, 192, 192, 198, 198, 205, 223, 224, 227, 237, 238, 249, 250, 288, 289, 291, 301, 305, 313, 313, 316, 329, 339, 344, 371, 383, 388, 397, 401, 421, 428, 437, 455, 456, 460, 460, 483, 484, 490, 503, 542, 556, 564, 571, 582, 586, 626, 632, 667, 683, 692, 699, 712, 732, 744, 773, 778, 781], "ζ = 1/4*": [38, 46, 78, 82, 102, 115, 120, 122, 132, 140, 153, 172, 176, 182, 183, 187, 191, 192, 201, 204, 218, 225, 227, 236, 242, 244, 252, 284, 284, 286, 290, 304, 311, 319, 324, 327, 336, 348, 377, 381, 386, 396, 401, 419, 433, 442, 452, 454, 458, 458, 478, 482, 497, 504, 544, 555, 566, 571, 583, 585, 623, 650, 665, 679, 682, 697, 712, 718, 754, 772, 782, 783], "ζ = 1/2": [68, 68, 89, 89, 107, 107, 125, 125, 141, 141, 153, 153, 179, 179, 188, 188, 197, 197, 207, 207, 210, 210, 223, 223, 251, 251, 264, 264, 278, 278, 302, 302, 306, 306, 330, 330, 347, 347, 371, 371, 396, 396, 410, 410, 443, 443, 451, 451, 454, 454, 477, 477, 504, 504, 550, 550, 570, 570, 582, 582, 640, 640, 671, 671, 688, 688, 707, 707, 766, 766, 784, 784]}}, "density_of_states": {"bin_width_cm-1": 40, "percent_of_modes": [0, 1, 6, 8, 9, 8, 6, 8, 7, 5, 6, 6, 4, 4, 5, 1, 4, 5, 2, 4], "percent_imaginary": "<0.1"}, "mean_frequency_cm-1": null, "zero_point_energy_meV_per_atom": null, "vibrational_entropy_J_per_K_mol_atoms": null, "isochoric_heat_capacity_J_per_K_mol_atoms": null}, "structure": {"cell": {"a": 7.585, "b": 5.345, "c": 7.482, "beta": 98.85}, "sites": [["Y", "4e", 0.1457, 0.2253, 0.3903], ["Sb", "4e", 0.3368, 0.7313, 0.1935], ["O", "4e", 0.1144, 0.5237, 0.1745], ["O", "4e", 0.1776, 0.0095, 0.1203], ["O", "4e", 0.3304, 0.6213, 0.9395], ["O", "4e", 0.4338, 0.0929, 0.8068]], "relaxed_in": "r²SCAN", "starting_structure": "a calculated one from the Alexandria database"}, "ground_state": {"method": "r²SCAN", "program": "our DFT code", "energy_above_hull_meV_per_atom": 0, "magnetic_order": "none"}, "notes_on_the_results": {"notes": ["The force constants are from frozen waves at 8 distinct wavevectors, on a superlattice that is at least 10 Å across. One more wave was calculated, where the interpolation was imaginary.", "It isn't settled whether any mode is imaginary. The lowest calculated mode is 10i cm⁻¹ at q = (1/3, 0, 0). That mode's stiffness is within the calculation's noise of zero. It has 42% of its kinetic energy on Sb, 34% on Y and 25% on O, and moves the atoms mostly along b. O moves furthest.", "The sums over the modes don't count as values, since they need every mode to be real, which is in doubt. With every imaginary mode taken as a real one of the same size, the sums over the zone give a mean frequency of 374 cm⁻¹, a zero-point energy of 69.6 meV per atom, and at 298 K an entropy of 18.2 and a heat capacity of 18.7 J/(K·mol of atoms).", "The dispersion's lines are in the reciprocal axes of the conventional cell, and run from Γ up to the wave that doubles the primitive cell. A point with * is interpolated, which is least sure for the lowest branches, and can make a real mode imaginary. At ζ = 0 the longitudinal modes have their shift for that direction. A mode with * that lies below the lowest calculated one may be the interpolation's own error. Here the interpolation may well make the lowest modes too soft."]}, "run_times": {"this_property": ["Our DFT code, r²SCAN single point, 2 runs (24 atoms): 21 s (54 k-points) and 37 s (64 k-points) on 4 vCPUs (AMD EPYC).", "Our DFT code, r²SCAN single point, 200 runs: from 12 s (24 atoms, 64 k-points) to 45 s (72 atoms, 18 k-points) on 16 vCPUs, summing to 79 min.", "Our DFT code, r²SCAN DFPT permittivity and Born charges with their ground state (24 atoms, 32 k-points, further k-points of its own for the field's response): 20 s on 16 vCPUs (AMD EPYC).", "phonopy, phonon spectrum and thermal properties from given force constants (24 atoms): 10 s on 4 vCPUs (AMD EPYC).", "phonopy, phonon density of states from given force constants (24 atoms): 4 s on 4 vCPUs (AMD EPYC).", "phonopy, phonon dispersion from given force constants (24 atoms): 2 s on 4 vCPUs (AMD EPYC).", "Together these used 21 vCPU-hours."]}}